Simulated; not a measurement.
{"formula": "BaSi(BO3)2", "space_group": "R-3", "property": "spin–orbit splittings at the band edges", "method": {"name": "r²SCAN with spin–orbit coupling", "program": "dft", "known_error": "In our tests on 11 semiconductors with no atom heavier than tellurium, r²SCAN's split-off energies were typically 5% under the measured ones (in Carrier and Wei, arXiv:cond-mat/0403409), while its gaps are usually too narrow, and its spin splittings have had only one test against measurement (Sakano et al., arXiv:1205.3005)."}, "notes": ["The bands, and so the gap, were made self-consistent with spin–orbit coupling, with no atom moved.", "The crystal has an inversion, which with time reversal keeps every level twofold, so no band's spins are split.", "Coordinates of k are in the reciprocal axes of the conventional cell.", "The remaining notes are on the crystal's structure and ground state.", "The gap in r²SCAN is typically 20 to 30% too narrow, by our tests."], "values": {"r²SCAN_gap_without_the_coupling_eV": 5.5, "r²SCAN_gap_with_the_coupling_eV": 5.5, "valence_top_at": "zone-boundary point k = (0, 0, 1.5)", "conduction_bottom_at": "near k = (0, 0, 1)", "valence_spin_splitting_meV": 0, "valence_spin_splitting_coefficient_α_eV_Å": 0, "conduction_spin_splitting_meV": 0, "conduction_spin_splitting_coefficient_α_eV_Å": 0}, "structure": {"cell": {"a": 4.76, "c": 16.853}, "sites": [["Ba", "3a", 0, 0, 0], ["Si", "3b", 0, 0, 0.5], ["B", "6c", 0, 0, 0.2232], ["O", "18f", 0.0097, 0.4391, 0.8953]], "relaxed_in": "r²SCAN", "starting_structure": "a calculated one from the Open Quantum Materials Database"}, "ground_state": {"method": "r²SCAN", "program": "dft", "energy_above_hull_meV_per_atom": 102, "magnetic_order": "none"}, "notes_on_the_results": {"notes": ["Without the coupling, neither edge is a threefold level that lies clear of the other bands, so no split-off energy is given."]}, "run_times": {"this_property": ["r²SCAN+SOC single point with band energies (10 atoms, 81 k-points, with a search for the band edges over many further k-points): 8 s on 16 vCPUs (AMD EPYC)."]}}